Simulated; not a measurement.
{"fragment": "SiH2Cl2", "formula": "SiH2Cl2", "covered_by": "CH2CHCH2*, 6 in the cell, or 3.8 a nm²", "face": "PtSi(011)", "about": "Part of a network of reactions for the thermal atomic layer deposition of PtSi on itself. The slab was cut from the crystal at rev-vdW-DF2's lattice (a = 5.657, b = 3.626, c = 5.967 Å), and is 8.2 Å thick, with its lowest 50% of atoms held and Si outermost. In rev-vdW-DF2 it had the lowest surface energy of 37 endings of 9 low-index faces that aren't polar, each in its smallest cell, at chemical potentials midway between those of the film's equilibria with its two neighbouring solids. In rev-vdW-DF2's tests of this slab with Cl, CO and an adatom, a finer k-mesh than the energies' moved an energy of adsorption by up to 0.02 eV (1.4%), and more held layers by 0.11 eV (9.7%), where the percentages are of those energies' mean size.", "method": "Plane-wave PAW DFT in our DFT code. rev-vdW-DF2 made the structures and vibrations, from starts that learned potentials proposed, and r²SCAN+rVV10, optB88-vdW and RPBE are single points on those structures. optB88-vdW is close kin to rev-vdW-DF2, so their agreement shows little. RPBE has no dispersion, so it binds large fragments too weakly, to the slab and to each other. A star marks what is adsorbed. Energies are electronic, with no zero-point energy unless they say so. PET-MAD ran with D3 dispersion. The slab is Pt48Si48, with its lowest 48 atoms held, in a cell of 1.58 nm² by 27.5 Å, with a dipole correction. Its k-mesh is 2×2 shifted for structures and 2×2 shifted for energies, which are extrapolated from a Gaussian smearing of 0.2 eV. Each energy had a search for lower electronic states. rev-vdW-DF2's also tested for a magnet, and the other methods have spin only where it found one. In a bond or a structure the slab's atoms are marked (s) and the layer's (l), and z is from the slab's highest atom under the layer alone. Atoms count as bonded within 1.22 times the sum of their covalent radii plus 0.1 Å, and hollows of different stacking aren't told apart. Wavenumbers are with the slab held still, so by the reduced mass the stretch of a bond to one of its atoms is too low, by up to about half where that atom is much the lighter. The layer is held still too, so the stretch of a heavy atom's bond to one of its light atoms can be several times too low. The layer's copies are spectators, and whatever the equation names is added to them. Every structure has that same count, which stay whole on the slab but are arranged anew, and its energy is taken against the layer alone, as its own search arranged it, which needn't be the lowest way. What is added can squeeze the spectators into the rest of a small cell, which can cost more than on a wide face at this coverage. Only a metal atom that is added, bare or in a complex, may bond to spectators, and not if one of its ligands is their like. Any other bond to one counts as another species, and so as another step. Whether such a layer would form, or last at a process's temperature, isn't tested here.", "the_layer_alone_in_rev-vdW-DF2": {"copies_by_their_bonds": {"C to 1 Si": 4, "C to 1 Pt; C to 1 Si (×2)": 2}}, "known_errors": ["Against 9 binding energies of H, O and small molecules on Ru, Rh and Ir, derived from measurements, the mean absolute error was 0.33 eV (29% of the mean size) in rev-vdW-DF2, 0.49 (43%) in r²SCAN+rVV10, 0.33 (29%) in optB88-vdW and 0.29 (25%) in RPBE. In rev-vdW-DF2, all of them were too strong. RPBE's error is mostly that of NH₃ and two alkanes, which it binds too weakly or not at all. In rev-vdW-DF2, 7 differences between them of over 0.2 eV (0.61 on average) were 25% off, and 100% had the right sign. So rev-vdW-DF2 missed our pass mark (0.2 eV and 25%, with differences under 50% off and 85% right in sign). Trends between faces are barely tested. No measured case had a halogen, a precursor or a large ligand, or was on Mo or a compound.", "That check is of clean faces. Among spectators only two values were checked, water's binding among O on Ru and CO's barrier to burning among O on Rh (with 0.44 of a layer, against the measured 0.5), and the mean absolute error was 0.18 eV (20% of the mean size) in rev-vdW-DF2, 0.33 (37%) in r²SCAN+rVV10, 0.18 (21%) in optB88-vdW and 0.27 (30%) in RPBE. These are too few for a pass.", "A lower arrangement may exist. A fragment that is no step's reactant has seldom had such a start.", "Of 161 random states and tops on covered faces, a search twice as long from another seed found one lower by over 0.1 eV for 29 (18%), by 1.12 eV at most, and only a higher one for 25. It found one for 1 of the 2 that had none.", "In 14 random cases with no spin in the narrower cells, VASP's r²SCAN+rVV10 gave the saddles' heights over their two ends within 0.008 eV of this program's on average (1.0% of their mean size), and 0.04 eV at worst."], "search": "The learned potential PET-MAD relaxed 56 starts, and then 48 changes to the lowest. The starts brought the free molecule down onto the layer or into a hole in it, or took its poses from the clean face, so a lower form may lie behind a barrier. Another learned potential relaxed the lowest again. DFT relaxed 5 of the proposed structures.", "reaction": "SiH2Cl2(g) → SiH2Cl2*", "its_energy_eV": {"covered": {"rev-vdW-DF2": -0.41, "r²SCAN+rVV10": -0.44, "optB88-vdW": -0.57, "RPBE": 0.29, "range": "0.86 eV, 201% of their mean size (0.16 eV without RPBE)", "signs": "differ, but only by RPBE's"}, "clean": {"rev-vdW-DF2": -0.36, "r²SCAN+rVV10": -0.4, "optB88-vdW": -0.46, "RPBE": 0.22}}, "rise_from_the_clean_face_eV": {"rev-vdW-DF2": -0.06, "r²SCAN+rVV10": -0.04, "optB88-vdW": -0.11, "RPBE": 0.07, "range": "0.18 eV, of values near zero (0.07 eV without RPBE)", "signs": "differ, but only by RPBE's"}, "in_rev-vdW-DF2": {"bonded": "it lies clear of the slab", "bonded_on_the_clean_face": "no bond to the slab", "bonds_to_the_slab_Å": "none, and the nearest contact is 3.93 Å", "own_bonds_Å": {"Cl1–Si2": 2.06, "Si2–H3": 1.48, "Si2–H4": 1.48, "Si2–Cl5": 2.06}, "bader_charge_e": -0.01, "bader_charges_e": {"Cl1": -0.75, "Si2": 2.75, "H3": -0.63, "H4": -0.63, "Cl5": -0.74}, "work_function_eV": {"the_layer_alone": 4.15, "with_it": 3.99}, "wavenumbers_cm-1": "23 35 37 43 46 71 181 497 550 572 684 833 922 2192 2212", "to_the_nearest_spectators_Å": ["Cl1–H(l) 2.85", "Cl1–H(l) 2.98", "Cl5–H(l) 3.22"], "structure_Å": "Cl1 0.00 0.00 2.77; Si2 -1.06 -0.25 4.51; H3 -1.99 0.90 4.66; H4 -0.11 -0.39 5.63; Cl5 -2.19 -1.97 4.40; H(l) -0.70 -2.60 1.83; H(l) 2.94 -0.37 2.45; H(l) -4.08 -3.28 2.15"}, "run_times": ["a search for a fragment's layers with the learned potential PET-MAD (208 atoms): 12,442 s on 16 vCPUs (AMD EPYC).", "anneals by molecular dynamics, and relaxations with a learned potential, and not DFT (144 atoms): 141 s on one shared H100.", "relaxations with a learned potential, and not DFT, 2 runs (144 to 149 atoms): 2 to 5 s each on one shared H100.", "rev-vdW-DF2 relaxation of a slab in our DFT code, 9 runs (144 to 149 atoms): 390 to 1,197 s each on 16 vCPUs (AMD EPYC, Intel Xeon).", "rev-vdW-DF2 single point on a slab in our DFT code, with a search for lower electronic states, 3 runs (144 to 149 atoms): 88 to 494 s each on 16 vCPUs (AMD EPYC, Intel Xeon).", "a search for a fragment's poses with the learned potential PET-MAD (101 atoms): 426 s on 16 vCPUs (Intel Xeon).", "a search for a fragment's poses among spectators with the learned potential PET-MAD (149 atoms): 1,046 s on 16 vCPUs (Intel Xeon).", "r²SCAN+rVV10 single point on a slab in our DFT code, with a search for lower electronic states, 2 runs (144 to 149 atoms): 256 to 264 s each on 16 vCPUs (AMD EPYC).", "optB88-vdW single point on a slab in our DFT code, with a search for lower electronic states, 2 runs (144 to 149 atoms): 71 to 92 s each on 16 vCPUs (AMD EPYC).", "RPBE single point on a slab in our DFT code, with a search for lower electronic states, 2 runs (144 to 149 atoms): 63 to 64 s each on 16 vCPUs (AMD EPYC, Intel Xeon).", "rev-vdW-DF2 force constants of an adsorbate by finite differences in our DFT code (149 atoms): 741 s on 16 vCPUs (AMD EPYC)."]}